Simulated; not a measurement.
{"title": "CH₃Cl(g) → CH₃* + Cl*, at an atom of a step's edge and the lower terrace's nearest (bare Si and bare C) on otherwise H-covered 4H-SiC(000-1) with bilayer steps", "sort": "dissociative adsorption", "process": "epitaxy on 4H-SiC from the vapour, or its doping, pretreatment or contamination", "equation": "CH₃Cl(g) → CH₃* + Cl*", "surface": "H-covered 4H-SiC(000-1) with bilayer steps: the face that ends in C, with a strip of the top bilayer, four zigzag chains wide, that runs along ⟨11-20⟩ and repeats every eight. The slab is two atomic layers thinner between the strips. The site is at the edge that ends in atoms with one dangling bond each. At the other edge, a top atom of Si is bonded to the lower terrace, and one of C bears two H. The terraces are far narrower than an off-axis wafer's, and only one of the polytype's two sorts of bilayer is on top. Each dangling bond bears H, except at the reacting site. The site is an atom of a step's edge and the lower terrace's nearest (Si and C), which are bare. What it costs to uncover a site isn't counted. In the equation, * marks a group on the surface.", "molecules": ["chloromethane"], "series": [{"series": "dissociative adsorption, as the reaction changes (crystal: 4H-SiC; face: (000-1) with bilayer steps; cover of the other sites: H; at an atom of a step's edge and the lower terrace's nearest (bare Si and bare C))", "what_changes": "the reaction", "here": "CH₃Cl(g) → CH₃* + Cl*"}, {"series": "dissociative adsorption, as the face changes (reaction: CH₃Cl(g) → CH₃* + Cl*; crystal: 4H-SiC; cover of the other sites: H; site: an atom of a step's edge and the lower terrace's nearest)", "what_changes": "the face", "here": "(000-1) with bilayer steps, at an atom of a step's edge and the lower terrace's nearest (bare Si and bare C)"}, {"series": "dissociative adsorption, as the site changes (reaction: CH₃Cl(g) → CH₃* + Cl*; crystal: 4H-SiC; face: (000-1) with bilayer steps; cover of the other sites: H)", "what_changes": "the site", "here": "at an atom of a step's edge and the lower terrace's nearest (bare Si and bare C)"}], "method": {"slab": "The slab has 6 atomic layers, and was built at the bulk's r²SCAN+rVV10 lattice constants. Its lowest two layers are held, as is the underside's ending of H. The top's reconstruction and cover were chosen, and weren't tested against others. For this record DFT relaxed all but the 96 held atoms of the slab's 230 (Si₈₀C₈₀H₇₀), in a periodic cell of 12.30 by 21.30 Å at 90° (2.62 nm²) that is 22.5 Å high.", "dft": "Plane-wave PAW DFT in our DFT code, with a cutoff of 510 eV (around which the plane waves fade out), the single k-point (0.25, 0.25), Gaussian smearing of 0.02 eV and a dipole correction. Each gas is one molecule in a box, at the same cutoff. Structures were converged on r²SCAN+rVV10's own forces, to 0.03 eV/Å unless a doubt says otherwise, by our optimiser, in which a learned potential only chooses the next point. Each energy is then a single point with a search for lower electronic states, magnetic ones included. The values in HSE06-D3(BJ), rev-vdW-DF2 and RPBE are such single points on r²SCAN+rVV10's structures, and not those methods' own minima or saddles. RPBE has no dispersion term, so can put a state that dispersion binds, as it does a large adsorbed molecule, far too high.", "search": "Paths were searched with the potential PET-MAD (PET-MAD-S 1.6, learned from r²SCAN without spin), with D3(BJ) added. From 2 choices of reacting atoms it relaxed 95 poses with the bonds half made, tried to climb from 2 of them to saddles, and drove the bonds from 10 other starts, and found 11 paths, repeats included. The choices were of these sorts: CH₃ goes to the Si atom and Cl to the C atom; CH₃ goes to the C atom and Cl to the Si atom. DFT puts this surface lowest with opposed spins on its two bare atoms, but the potential knows no spin and searched on the closed shell's structure, so a radical's route could have been missed. 3 of the lowest paths were then tried in DFT. The record gives one that runs downhill from the gas if there is one, and otherwise the lowest, preferring those without side reactions. Each saddle has a negative curvature in DFT, and was followed down on both sides. A lower path, or another reaction altogether, may exist. Any barrier between the gas and the path's start wasn't searched for in DFT.", "zero_point_terms": "They are harmonic, from the vibrations of 15 atoms at and around the reacting bonds, with all the others held. Each is for r²SCAN+rVV10's own states, and needn't suit a method whose value is between others."}, "known_errors": ["This sort of step missed our check against measurements. Against 3 measured activation energies of hydrides' and HCl's sticking on Si(001) and Ge(001), with zero-point terms added and the lowest of our mechanisms for each, r²SCAN+rVV10 was off by 0.33 eV on average (98% of their mean size), and too low in each. On the same structures the error was 0.26 eV (77%) in HSE06-D3(BJ), 0.21 eV (62%) in rev-vdW-DF2, 0.19 eV (57%) in RPBE. An apparent activation energy of sticking is only a rough measure of the saddle's energy from the gas.", "In 94 random steps of this kind, a second search with two to four times the tries found a path more than 0.1 eV lower, or one with no barrier, in 6, where barriers averaged 1.0 eV. Six slower ones hadn't ended, and neither search can find a mechanism that wasn't among its routes.", "On our structures, mostly of non-metals, VASP's single points repeated 133 of r²SCAN+rVV10's barriers to 0.008 eV on average (1% of their mean size), and 159 reaction energies to 0.012 eV (1%). A finer k-mesh moved such values by under 0.01 eV on average (under 1%), and by 0.17 eV at most.", "Energies are electronic ones, extrapolated to no smearing, with no zero-point, thermal or entropy terms and no spin–orbit coupling. They hold for this slab and coverage, and the slab's size wasn't varied for this case."], "doubts": ["Some of these results are doubtful; see the notes after them."], "reacting_bonds": {"site_and_mechanism": "CH₃ goes to the Si atom and Cl to the C atom", "bonds_to_form": ["C231–Si19", "Cl232–C42"], "bonds_to_break": ["C231–Cl232"]}, "outcome": "One saddle was found on the path.", "values": [{"quantity": "barrier"}, {"quantity": "saddle's energy from the gas"}, {"quantity": "reverse barrier"}, {"quantity": "adsorption energy", "definition": "The energy of the adsorbed complex less that of the reactants apart. It's negative where the gas binds, before it reacts. Only places near the reacting sites were searched.", "eV": {"r²SCAN+rVV10": -0.68, "HSE06-D3(BJ)": -0.9, "rev-vdW-DF2": -0.76, "RPBE": -0.05}, "agreement": "The slab's 3 methods with dispersion agree on the sign, and span 0.22 eV, or 32% of r²SCAN+rVV10's value. RPBE, without dispersion, has the same sign as r²SCAN+rVV10.", "zero_point_term_to_add_eV": {"r²SCAN+rVV10": 0.05}}, {"quantity": "reaction energy", "definition": "The energy of the path's end less that of the reactants apart. It's negative where the step releases energy. The product is the minimum in which this path ends, and may not be the lowest.", "eV": {"r²SCAN+rVV10": -2.59, "HSE06-D3(BJ)": -2.84, "rev-vdW-DF2": -2.54, "RPBE": -1.54}, "agreement": "The slab's 3 methods with dispersion agree on the sign, and span 0.30 eV, or 12% of r²SCAN+rVV10's value. RPBE, without dispersion, has the same sign as r²SCAN+rVV10.", "zero_point_term_to_add_eV": {"r²SCAN+rVV10": 0.07}}, {"quantity": "reaction energy to the lowest product found", "definition": "The same equation's energy, to the lowest product of a separate search over sites and conformers, which a learned potential proposed and DFT relaxed. No path to that product was calculated. This case's series take this value. Its route or site, before it relaxed: CH₃ goes to the C atom and Cl to the Si atom. In it Si19 is bonded to C3, C2, C47 and Cl232; C42 is bonded to C231, Si70, Si74 and Si75; C231 is bonded to H233, H234, H235 and C42; Cl232 is bonded to Si19.", "eV": {"r²SCAN+rVV10": -3.74, "HSE06-D3(BJ)": -4.04, "rev-vdW-DF2": -3.64, "RPBE": -2.62}, "agreement": "The slab's 3 methods with dispersion agree on the sign, and span 0.40 eV, or 11% of r²SCAN+rVV10's value. RPBE, without dispersion, has the same sign as r²SCAN+rVV10."}], "states": {"about": "All of these are r²SCAN+rVV10's, unless a key names another method. An atom's number is its place in the cell, and a bonded neighbour is any atom within about 1.3 times the sum of the covalent radii, which at a saddle can be a mere contact. Energies count from the surface before the step, with any arriving gas far away. An imaginary wavenumber is from DFT's curvature along a direction that the optimiser's model gave, so its size is a lower limit. Stiff vibrations are the harmonic ones above 1300 cm⁻¹, of the atoms around the reacting bonds alone. Atoms' moments are Hirshfeld's. A slab's gap and edges are those of the whole thin slab at its k-points, surface states and underside included, so they aren't the material's own. Those points omit Γ, so they can overstate even the slab's gap, and serve only to compare states. Where a molecule has no bound empty level, its LUMO is a state of its box. The dipole is the whole cell's, and is positive where its positive end is on top.", "in_order": [{"state": "the surface before the step", "is": "a minimum", "stiff_vibrations_per_cm": [3015, 3017], "bonded_neighbours_Å": {"Si19": "C2 1.87, C47 1.87, C3 1.87", "C42": "Si75 1.83, Si74 1.84, Si70 1.84"}, "bader_charges_e": {"Si19": 2.2, "C42": -2.34}, "moments_muB": {"cell": 0.0, "C42": -0.54, "Si19": 0.52}, "gap_eV": {"r²SCAN+rVV10": 0.94, "HSE06-D3(BJ)": 1.42}, "band_edges_from_the_vacuum_eV": {"r²SCAN+rVV10": {"highest_filled": -3.8, "lowest_empty": -2.86}, "HSE06-D3(BJ)": {"highest_filled": -4.03, "lowest_empty": -2.61}}, "dipole_e_Å": 2.48}, {"state": "the arriving gas", "is": "a molecule of CH₃Cl", "lengths_Å": {"C231–Cl232": 1.78}, "stiff_vibrations_per_cm": [1375, 1478, 1480, 3068, 3167, 3170], "bonded_neighbours_Å": {"C231": "H233 1.09, H235 1.09, H234 1.09, Cl232 1.78", "Cl232": "C231 1.78"}, "bader_charges_e": {"C231": 0.17, "Cl232": -0.3}, "homo_lumo_gap_eV": {"r²SCAN+rVV10": 7.02, "HSE06-D3(BJ)": 7.53}}, {"state": "the adsorbed complex", "is": "a minimum off the path, the lowest that was found with the gas whole, which may lie at another site", "energy_eV": -0.68, "lengths_Å": {"C231–Cl232": 1.81, "Cl232–Si19": 2.48, "H233–C42": 2.1}, "stiff_vibrations_per_cm": [1376, 1438, 1482, 2702, 3019, 3030, 3104, 3184], "bonded_neighbours_Å": {"Si19": "C47 1.82, C2 1.82, C3 1.83, Cl232 2.48", "C42": "Si75 1.80, Si74 1.81, Si70 1.82", "C231": "H235 1.08, H234 1.09, H233 1.11, Cl232 1.81", "Cl232": "C231 1.81, Si19 2.48", "H233": "C231 1.11"}, "bader_charges_e": {"Si19": 2.78, "C42": -2.77, "C231": 0.05, "Cl232": -0.37, "H233": 0.2, "sum over the atoms from the gas": -0.02}, "gap_eV": {"r²SCAN+rVV10": 1.92, "HSE06-D3(BJ)": 2.5}, "dipole_e_Å": 2.93, "other_bonds_since_the_reactants": "Si19–Cl232 formed"}, {"state": "the path's start", "is": "a minimum", "energy_eV": -0.62, "lengths_Å": {"C231–Si19": 3.22, "Cl232–C42": 2.98, "C231–Cl232": 1.86}, "other_bonds_since_the_reactants": "Si19–Cl232 formed"}, {"state": "the saddle", "is": "a saddle", "energy_eV": -0.06, "lengths_Å": {"C231–Si19": 2.66, "Cl232–C42": 2.28, "C231–Cl232": 2.39}, "angles_deg": {"Cl232–C231–Si19": 53, "C231–Cl232–C42": 173}, "imaginary_wavenumber_per_cm": 270, "stiff_vibrations_per_cm": [1420, 1447, 3025, 3031, 3047, 3177, 3192], "bonded_neighbours_Å": {"Si19": "C2 1.85, C3 1.87, C47 1.88, Cl232 2.25", "C42": "Si75 1.84, Si74 1.86, Si70 1.86", "C231": "H235 1.08, H233 1.09, H234 1.09", "Cl232": "Si19 2.25"}, "bader_charges_e": {"Si19": 2.82, "C42": -2.29, "C231": -0.2, "Cl232": -0.45, "sum over the atoms from the gas": -0.66}, "gap_eV": {"r²SCAN+rVV10": 2.35, "HSE06-D3(BJ)": 2.8}, "dipole_e_Å": 2.41, "other_bonds_since_the_reactants": "Si19–Cl232 formed"}, {"state": "the path's end", "is": "a minimum", "energy_eV": -2.59, "lengths_Å": {"C231–Si19": 1.9, "Cl232–C42": 1.83, "C231–Cl232": 2.9}, "stiff_vibrations_per_cm": [1450, 1465, 2995, 3006, 3024, 3108, 3147], "bonded_neighbours_Å": {"Si19": "C3 1.87, C2 1.87, C231 1.90, C47 1.94", "C42": "Cl232 1.83, Si70 1.87, Si74 1.89, Si75 1.89", "C231": "H233 1.09, H235 1.09, H234 1.09, Si19 1.90", "Cl232": "C42 1.83"}, "bader_charges_e": {"Si19": 2.87, "C42": -1.93, "C231": -0.69, "Cl232": -0.33, "sum over the atoms from the gas": -1.04}, "gap_eV": {"r²SCAN+rVV10": 3.27, "HSE06-D3(BJ)": 3.87}, "dipole_e_Å": 2.37}]}, "structures": {"about": "Positions in Å of the reacting groups and the atoms that hold them, with the vacuum along +z. The slab is periodic in its plane, so two bonded atoms may be printed a cell apart. The minima and saddles are r²SCAN+rVV10's.", "the path's start": "C2 4.59 9.72 13.13; C3 7.66 9.68 13.13; Si19 6.11 8.98 12.43; C42 4.63 6.24 10.63; C47 6.14 8.87 10.62; Si70 4.62 4.50 10.04; Si74 3.13 7.07 10.03; Si75 6.11 7.05 10.01; C231 6.62 7.06 14.96; Cl232 5.84 6.78 13.30; H233 7.68 7.23 14.81; H234 6.12 7.91 15.41; H235 6.43 6.15 15.52", "the saddle": "C2 4.56 9.72 13.13; C3 7.64 9.66 13.11; Si19 6.07 8.84 12.52; C42 4.64 6.24 10.56; C47 6.14 8.87 10.64; Si70 4.62 4.45 10.03; Si74 3.09 7.10 10.03; Si75 6.16 7.10 9.98; C231 6.32 7.41 14.75; Cl232 5.38 6.70 12.67; H233 7.39 7.23 14.67; H234 6.07 8.37 15.19; H235 5.79 6.60 15.23", "the path's end": "C2 4.60 9.78 13.15; C3 7.73 9.83 13.11; Si19 6.18 8.89 12.66; C42 4.60 6.17 10.53; C47 6.15 8.84 10.72; Si70 4.61 4.39 9.97; Si74 3.05 7.11 10.00; Si75 6.17 7.10 10.01; C231 6.35 7.47 13.91; Cl232 4.57 5.82 12.32; H233 6.87 6.57 13.59; H234 6.94 7.91 14.73; H235 5.38 7.18 14.31"}, "notes_on_the_results": {"doubts": ["Another proposed path, which might be lower, came to nothing in DFT. The path has a hump, at which no saddle was found."]}, "run_times": ["relaxations with the learned potential PET-MAD and D3(BJ) (230 atoms): 41 s on 8 vCPUs (Intel Xeon).", "r²SCAN+rVV10 relaxation in our DFT code, with the learned potential PET-MAD choosing the steps, 8 runs (230 to 235 atoms): 83 to 861 s each on 16 vCPUs (AMD EPYC).", "r²SCAN+rVV10 single point in our DFT code, with a search for lower electronic states, 11 runs (230 to 235 atoms): 153 to 520 s each on 16 vCPUs (AMD EPYC, Intel Xeon).", "search for the step's paths with the learned potential PET-MAD and D3(BJ) (235 atoms): 2,955 s on 16 vCPUs (Intel Xeon).", "r²SCAN+rVV10 relaxation of a molecule in our DFT code, with the learned potential PET-MAD choosing the steps (5 atoms): 29 s on 8 vCPUs (Intel Xeon).", "r²SCAN+rVV10 single point of a molecule in our DFT code, with a search for lower electronic states (5 atoms): 42 s on 8 vCPUs (Intel Xeon).", "r²SCAN+rVV10 search for saddles and their ends in our DFT code, with the learned potential PET-MAD choosing the steps (235 atoms): 26,404 s on 16 vCPUs (AMD EPYC).", "rev-vdW-DF2 single point of a molecule in our DFT code, with a search for lower electronic states (5 atoms): 24 s on 8 vCPUs (AMD EPYC 9755).", "RPBE single point of a molecule in our DFT code, with a search for lower electronic states (5 atoms): 28 s on 8 vCPUs (AMD EPYC 9755).", "HSE06-D3(BJ) single point of a molecule in our DFT code, with a search for lower electronic states (5 atoms): 18 s on 8 vCPUs (AMD EPYC 9755).", "rev-vdW-DF2 single point in our DFT code, with a search for lower electronic states, 2 runs (230 to 235 atoms): 130 to 213 s each on 16 vCPUs (AMD EPYC, Intel Xeon).", "RPBE single point in our DFT code, with a search for lower electronic states, 2 runs (230 to 235 atoms): 167 to 171 s each on 16 vCPUs (AMD EPYC).", "HSE06-D3(BJ) single point in our DFT code, with a search for lower electronic states (230 atoms): 27 s on one H200.", "rev-vdW-DF2 single points on 3 structures in our DFT code, with a search for lower electronic states (235 atoms): 311 s on 16 vCPUs (AMD EPYC).", "RPBE single points on 3 structures in our DFT code, with a search for lower electronic states (235 atoms): 1,028 s on 16 vCPUs (Intel Xeon).", "HSE06-D3(BJ) single points on 3 structures in our DFT code, with a search for lower electronic states (235 atoms): 3,226 s on 16 vCPUs (AMD EPYC).", "r²SCAN+rVV10 force constants by finite differences in our DFT code, 4 runs (230 to 235 atoms): 1,454 to 5,771 s each on 16 vCPUs (AMD EPYC, Intel Xeon).", "r²SCAN+rVV10 force constants by finite differences in our DFT code (5 atoms): 126 s on 8 vCPUs (AMD EPYC 9755).", "search for the lowest product with the learned potential PET-MAD and D3(BJ) (235 atoms): 527 s on 16 vCPUs (AMD EPYC).", "HSE06-D3(BJ) single point in our DFT code, with a search for lower electronic states (235 atoms): 2,676 s on 16 vCPUs (Intel Xeon).", "a run of our DFT code that needed more memory (235 atoms): 2,424 s on 16 vCPUs (Intel Xeon).", "ωB97M-V single point in our DFT code, with a search for lower electronic states (235 atoms): 3,946 s on 32 vCPUs (Intel Xeon)."]}